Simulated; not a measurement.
{"formula": "Mn2InO5", "space_group": "Cmcm", "property": "relaxed structure and formation energy", "method": {"name": "r²SCAN+U (U = 1.7 eV on Mn)", "program": "dft", "known_error": "On oxides and halides with a U in our tests, it missed measured formation enthalpies by 0.03 eV per atom and volumes by 1% on average. Its competing phases and elements may have used any of our builds. Put on one zero, their energies agreed within 0.13 meV per atom in nine of ten, but about one magnetic run in fifty ended in another state."}, "notes": ["A learned potential took the relaxation's first steps, and DFT finished it. No distortion of lower symmetry was looked for, except any that an order of spins or orbitals brings, so the crystal may be unstable against one.", "The hull is built from a list of measured and predicted phases of these elements, in the same method. Most of those were relaxed by a learned potential and then loosely by DFT, which in a few left the potential's cell as it was.", "The energies of the metals with a U, and of O₂, F₂ and Cl₂, each have a shift that is fitted to measured formation enthalpies.", "The states at the Fermi level are averaged over about 0.1 eV.", "A label such as O1 counts that element's sites, in the structure's order.", "The formation energy is relative to Mn's fitted energy, tetragonal In and O₂'s fitted energy.", "The relaxed crystal is itself among the listed phases, one from the Materials Project.", "r²SCAN+U can choose the wrong magnetic order, or give one to a crystal that really has none."], "caution": "Some of these results are doubtful; see the notes after them.", "structure": {"cell": {"a": 3.967, "b": 9.699, "c": 9.967}, "sites": [["Mn", "8f", 0, 0.1374, 0.0552], ["In", "4c", 0, 0.7948, 0.25], ["O", "4c", 0, 0.211, 0.25], ["O", "8f", 0, 0.0474, 0.6092], ["O", "8f", 0, 0.3136, 0.551]], "relaxed_in": "r²SCAN+U (U = 1.7 eV on Mn)", "before_relaxation": {"source": "a calculated one from the Alexandria database", "space_group": "Cmcm", "cell": {"a": 3.958, "b": 9.973, "c": 10.233}, "sites": [["Mn", "8f", 0, 0.1382, 0.0566], ["In", "4c", 0, 0.8017, 0.25], ["O", "4c", 0, 0.2118, 0.25], ["O", "8f", 0, 0.046, 0.6093], ["O", "8f", 0, 0.3106, 0.5532]]}}, "values": {"formation_energy_eV_per_atom": -1.842, "energy_above_hull_meV_per_atom": 100, "band_gap_eV": 0.0, "states_at_fermi_level_per_eV_per_atom": 0.1, "unenhanced_sommerfeld_coefficient_mJ_per_K2_per_mol_of_atoms": 0.24, "density_g_per_cm3": 5.28, "volume_Å3_per_atom": 11.98, "magnetic_order": "antiferromagnetic", "kind_of_order_is_decided_in_this_method": true, "net_moment_μB_per_formula_unit": 0.0, "dimensions_of_bonding": 3, "is_polar": false, "nearest_neighbours_Å": {"Mn–O": 1.86, "In–O": 2.08}, "neighbours": {"Mn": "6 O at 1.86 to 2.07 Å [MnO₆ octahedron, uneven bonds, angles 78 to 103°]", "In": "6 O (2 at 2.08, 2 at 2.14 and 2 at 2.24 Å)", "O1": "2 Mn at 2.07 Å and 2 In at 2.14 Å", "O2": "2 Mn at 1.86 and 1.87 Å (101° apart) and 1 In at 2.08 Å", "O3": "3 Mn (1 at 2.01 and 2 at 2.04 Å) and 1 In at 2.24 Å"}, "shortest_distances_of_other_pairs_Å": {"Mn–Mn": 2.88, "Mn–In": 3.11, "In–In": 3.97}, "lowest_mixture_of_other_formulas": [{"formula": "Mn2In2O7", "space_group": "Fd-3m", "share_of_atoms": 0.688, "formation_energy_eV_per_atom": -1.908, "structure_is_from": "the Materials Project"}, {"formula": "Mn2O3", "space_group": "Pbca", "share_of_atoms": 0.312, "formation_energy_eV_per_atom": -2.018, "structure_is_from": "the Materials Project"}], "energy_above_that_mixture_meV_per_atom": 100}, "notes_on_the_results": {"notes": ["Through its 6 O, Mn shares edges with 3 Mn and 3 In, and corners with 3 Mn (Mn–O–Mn 140 to 153°) and 1 In. Through its 6 O, In shares edges with 6 Mn, and corners with 2 Mn and 2 In (In–O–In 135°).", "Another structure of this formula, one from the Materials Project in space group Pbam, lies 94 meV per atom below the crystal. That structure has a formation energy of −1.936 eV per atom and 10.7 Å³ per atom, and is listed with 32 atoms in its primitive cell. On its own mesh of k-points, that structure's gap is 1.4 eV in r²SCAN+U (a full calculation may find another magnetic order, and a gap that differs by about 1 eV).", "Occupations of the d shells' natural orbitals, out of 1 for each spin, with U = 1.7 eV on Mn: Mn, majority 0.99 × 3, 0.78, 0.49 and minority 0.27, 0.20, 0.10, 0.09, 0.08.", "The electrons with a U may settle in several states, and this is the lowest that a search found in this cell.", "Its electrons could fill whole bands, but these overlap the next by at least 1.48 eV.", "The crystal comes out as a metal with its U, which suits insulators: a U favours moments, and an order of charges or orbitals that would open a gap can be missed."]}, "run_times": {"relaxation_and_ground_state": ["The learned potential PET-OMat, first guess at the structure, which DFT may not use (16 atoms): 6 s on 4 vCPUs (Intel Xeon).", "r²SCAN+U single point, 4 runs (spin-polarised): from 15 s (16 atoms, 48 k-points) to 23 s (32 atoms, 12 k-points, light settings) on 4 vCPUs (AMD EPYC), summing to 73 s.", "r²SCAN+U single point, 16 runs (spin-polarised): from 10 s (16 atoms, 180 k-points, light settings) to 27 s (32 atoms, 96 k-points, light settings) on 16 vCPUs (AMD EPYC), summing to 4.4 min.", "r²SCAN+U search for the lowest filling of the orbitals, 2 runs (spin-polarised, light settings): 13 s (16 atoms, 12 k-points) and 32 s (32 atoms, 8 k-points) on 4 vCPUs (AMD EPYC).", "r²SCAN+U relaxation, 4 runs (spin-polarised): from 19 s (16 atoms, 192 k-points, 6 steps) to 61 s (32 atoms, 108 k-points, 6 steps) on 16 vCPUs (AMD EPYC), summing to 3.1 min.", "r²SCAN+U single point with band energies (32 atoms, 240 k-points, bands at 138 k-points, spin-polarised): 70 s on 16 vCPUs (AMD EPYC).", "Together these used 2.4 vCPU-hours."]}}